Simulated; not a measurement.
{"formula": "C16H16N2OS", "space_group": "P-1", "property": "electric field gradients and quadrupole couplings", "method": {"name": "r²SCAN+rVV10", "program": "dft", "known_error": "In our tests on 74 crystals, 83 quadrupole couplings of various elements lay typically 10% from the measured ones, and within 25% four times in five, though small ones can be far off."}, "notes": ["The gradients are for atoms at rest. Vzz is the tensor's principal value of largest size. A coupling is the size of eQVzz/h, for the isotope's tabulated quadrupole moment Q (Stone, IAEA, INDC(NDS)-0833, 2021). A site's number counts its element's sites in the structure's order.", "Our tests had no ²H, and no ¹⁴N in a molecule. Where water or a CH₃, NH₃ or NH₄ group turns, a measured coupling is an average, and can be far smaller.", "The remaining notes are on the crystal's structure and ground state.", "In a crystal of molecules, the gap in r²SCAN+rVV10 was typically 35 to 45% narrower than by G₀W₀ in our tests."], "caution": "Some of these results are doubtful; see the notes after them.", "values": {"sites": {"C1": {"Vzz_1e21_V_per_m2": 3.45, "asymmetry": 0.82}, "C2": {"Vzz_1e21_V_per_m2": 1.99, "asymmetry": 0.85}, "C3": {"Vzz_1e21_V_per_m2": 2.85, "asymmetry": 0.14}, "C4": {"Vzz_1e21_V_per_m2": 2.5, "asymmetry": 0.86}, "C5": {"Vzz_1e21_V_per_m2": 0.78, "asymmetry": 0.33}, "C6": {"Vzz_1e21_V_per_m2": 3.04, "asymmetry": 0.17}, "C7": {"Vzz_1e21_V_per_m2": 3.02, "asymmetry": 0.26}, "C8": {"Vzz_1e21_V_per_m2": 0.76, "asymmetry": 0.26}, "C9": {"Vzz_1e21_V_per_m2": 2.76, "asymmetry": 0.14}, "C10": {"Vzz_1e21_V_per_m2": 3.04, "asymmetry": 0.08}, "C11": {"Vzz_1e21_V_per_m2": 3.22, "asymmetry": 0.04}, "C12": {"Vzz_1e21_V_per_m2": 3.09, "asymmetry": 0.18}, "C13": {"Vzz_1e21_V_per_m2": 3.02, "asymmetry": 0.16}, "C14": {"Vzz_1e21_V_per_m2": 2.93, "asymmetry": 0.26}, "C15": {"Vzz_1e21_V_per_m2": -2.8, "asymmetry": 0.53}, "C16": {"Vzz_1e21_V_per_m2": 2.56, "asymmetry": 0.24}, "H1": {"Vzz_1e21_V_per_m2": 3.07, "asymmetry": 0.19, "isotope": "2H", "quadrupole_coupling_size_MHz": 0.212, "highest_NQR_line_MHz": 0.17}, "H2": {"Vzz_1e21_V_per_m2": 2.88, "asymmetry": 0.09, "isotope": "2H", "quadrupole_coupling_size_MHz": 0.199, "highest_NQR_line_MHz": 0.154}, "H3": {"Vzz_1e21_V_per_m2": 2.8, "asymmetry": 0.05, "isotope": "2H", "quadrupole_coupling_size_MHz": 0.194, "highest_NQR_line_MHz": 0.148}, "H4": {"Vzz_1e21_V_per_m2": 2.76, "asymmetry": 0.01, "isotope": "2H", "quadrupole_coupling_size_MHz": 0.191, "highest_NQR_line_MHz": 0.143}, "H5": {"Vzz_1e21_V_per_m2": 2.79, "asymmetry": 0.02, "isotope": "2H", "quadrupole_coupling_size_MHz": 0.193, "highest_NQR_line_MHz": 0.146}, "H6": {"Vzz_1e21_V_per_m2": 2.87, "asymmetry": 0.07, "isotope": "2H", "quadrupole_coupling_size_MHz": 0.198, "highest_NQR_line_MHz": 0.152}, "H7": {"Vzz_1e21_V_per_m2": 2.79, "asymmetry": 0.03, "isotope": "2H", "quadrupole_coupling_size_MHz": 0.193, "highest_NQR_line_MHz": 0.146}, "H8": {"Vzz_1e21_V_per_m2": 2.82, "asymmetry": 0.04, "isotope": "2H", "quadrupole_coupling_size_MHz": 0.195, "highest_NQR_line_MHz": 0.148}, "H9": {"Vzz_1e21_V_per_m2": 2.89, "asymmetry": 0.05, "isotope": "2H", "quadrupole_coupling_size_MHz": 0.2, "highest_NQR_line_MHz": 0.152}, "H10": {"Vzz_1e21_V_per_m2": 2.98, "asymmetry": 0.18, "isotope": "2H", "quadrupole_coupling_size_MHz": 0.206, "highest_NQR_line_MHz": 0.164}, "H11": {"Vzz_1e21_V_per_m2": 2.83, "asymmetry": 0.03, "isotope": "2H", "quadrupole_coupling_size_MHz": 0.196, "highest_NQR_line_MHz": 0.148}, "H12": {"Vzz_1e21_V_per_m2": 2.81, "asymmetry": 0.03, "isotope": "2H", "quadrupole_coupling_size_MHz": 0.194, "highest_NQR_line_MHz": 0.147}, "H13": {"Vzz_1e21_V_per_m2": 2.8, "asymmetry": 0.06, "isotope": "2H", "quadrupole_coupling_size_MHz": 0.193, "highest_NQR_line_MHz": 0.148}, "H14": {"Vzz_1e21_V_per_m2": 2.82, "asymmetry": 0.05, "isotope": "2H", "quadrupole_coupling_size_MHz": 0.195, "highest_NQR_line_MHz": 0.148}, "H15": {"Vzz_1e21_V_per_m2": 2.86, "asymmetry": 0.06, "isotope": "2H", "quadrupole_coupling_size_MHz": 0.197, "highest_NQR_line_MHz": 0.151}, "H16": {"Vzz_1e21_V_per_m2": 2.89, "asymmetry": 0.07, "isotope": "2H", "quadrupole_coupling_size_MHz": 0.2, "highest_NQR_line_MHz": 0.153}, "O": {"Vzz_1e21_V_per_m2": -15.1, "asymmetry": 0.16, "isotope": "17O", "quadrupole_coupling_size_MHz": 9.32, "highest_NQR_line_MHz": 2.78}, "N1": {"Vzz_1e21_V_per_m2": -6.71, "asymmetry": 0.46, "Vzz_axis": "at 90° to the line to its nearest atom, an H", "isotope": "14N", "quadrupole_coupling_size_MHz": 3.32, "highest_NQR_line_MHz": 2.87}, "N2": {"Vzz_1e21_V_per_m2": -6.99, "asymmetry": 0.48, "Vzz_axis": "at 87° to the line to its nearest atom, an H", "isotope": "14N", "quadrupole_coupling_size_MHz": 3.46, "highest_NQR_line_MHz": 3.01}, "S": {"Vzz_1e21_V_per_m2": 20.5, "asymmetry": 0.77, "isotope": "33S", "quadrupole_coupling_size_MHz": 34.3, "highest_NQR_line_MHz": 18.8}}}, "structure": {"cell": {"a": 7.838, "b": 9.011, "c": 10.621, "alpha": 86, "beta": 71.1, "gamma": 79.41}, "sites": [["C", "2i", 0.0091, 0.1853, 0.2787], ["C", "2i", 0.1166, 0.8955, 0.6164], ["C", "2i", 0.1218, 0.0479, 0.6272], ["C", "2i", 0.1895, 0.1743, 0.0385], ["C", "2i", 0.2166, 0.5013, 0.8483], ["C", "2i", 0.2272, 0.8172, 0.5013], ["C", "2i", 0.2394, 0.1231, 0.5271], ["C", "2i", 0.2435, 0.2864, 0.542], ["C", "2i", 0.2453, 0.6869, 0.1331], ["C", "2i", 0.2661, 0.5849, 0.2336], ["C", "2i", 0.3438, 0.8914, 0.4001], ["C", "2i", 0.3506, 0.0425, 0.4136], ["C", "2i", 0.399, 0.7301, 0.04], ["C", "2i", 0.403, 0.4333, 0.8538], ["C", "2i", 0.4277, 0.3289, 0.9528], ["C", "2i", 0.4404, 0.5257, 0.2391], ["H", "2i", -0.0072, 0.0507, 0.1329], ["H", "2i", 0.0298, 0.1111, 0.713], ["H", "2i", 0.1106, 0.7333, 0.1262], ["H", "2i", 0.1687, 0.3571, 0.4824], ["H", "2i", 0.1316, 0.4152, 0.8578], ["H", "2i", 0.1472, 0.5503, 0.3069], ["H", "2i", 0.1459, 0.581, 0.9295], ["H", "2i", 0.1816, 0.3204, 0.6457], ["H", "2i", 0.2203, 0.6995, 0.4926], ["H", "2i", 0.2338, 0.3269, 0.1475], ["H", "2i", 0.2259, 0.5616, 0.7544], ["H", "2i", 0.3841, 0.3076, 0.5088], ["H", "2i", 0.3851, 0.8113, 0.9621], ["H", "2i", 0.4319, 0.8318, 0.3108], ["H", "2i", 0.445, 0.0983, 0.3345], ["H", "2i", 0.4567, 0.4452, 0.3169], ["O", "2i", 0.0633, 0.2965, 0.3027], ["N", "2i", 0.0605, 0.1294, 0.151], ["N", "2i", 0.2743, 0.2841, 0.0535], ["S", "2i", 0.2316, 0.0909, 0.8924]], "relaxed_in": "r²SCAN+rVV10", "starting_structure": "a measured one from the Crystallography Open Database"}, "ground_state": {"method": "r²SCAN+rVV10", "program": "dft", "energy_above_hull_meV_per_atom": 155, "magnetic_order": "none"}, "notes_on_the_results": {"notes": ["By Löwdin's projections, N1's p orbital along the axis of Vzz holds 1.57 electrons, and the two across it 1.24 each on average; N2's p orbital along the axis of Vzz holds 1.57 electrons, and the two across it 1.24 each on average. These counts move charge from anions to cations, so they compare only between sites with like neighbours, and to about 0.03 electron. In our tests such counts followed large changes of a gradient, but not always those of about 10%.", "Where the asymmetry is near 1, Vzz's sign and axis say little."]}, "run_times": {"this_property": ["r²SCAN+rVV10 single point with electric field gradients (72 atoms, 60 k-points): 46 s on 16 vCPUs (Intel Xeon).", "r²SCAN+rVV10 single point (72 atoms, 60 k-points): 75 s on 16 vCPUs (Intel Xeon).", "Together these used 32 vCPU-minutes."]}}